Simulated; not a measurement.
{"formula": "Ba3OTe2", "space_group": "Pnma", "property": "band gap", "method": {"name": "HSE06, without phonons or spin–orbit coupling, but for the values that name the coupling", "program": "dft", "known_error": "In our tests on 150 semiconductors to which it gave 1 to 4 eV, HSE06 missed the measured gap by 0.3 eV on average, and was up to about 1 eV too narrow in ionic ones."}, "notes": ["The change that spin–orbit coupling makes to the gap is from HSE06 made self-consistent with it.", "HSE06's band edges weren't searched for again with the coupling, so its gap with that may really be narrower.", "In our tests on 16 gaps under 4 eV, HSE06 with the coupling was 0.2 eV narrower than measured on average, and it can be 1 eV narrower in an ionic crystal."], "caution": "The crystal's structure or ground state is in some doubt; see the notes after the results.", "structure": {"cell": {"a": 9.733, "b": 4.755, "c": 18.842}, "sites": [["Ba", "4c", 0.0188, 0.25, 0.1045], ["Ba", "4c", 0.1441, 0.25, 0.573], ["Ba", "4c", 0.3225, 0.25, 0.7631], ["O", "4c", 0.3669, 0.25, 0.6333], ["Te", "4c", 0.249, 0.25, 0.9523], ["Te", "4c", 0.4201, 0.25, 0.2118]], "relaxed_in": "r²SCAN+rVV10", "starting_structure": "a calculated one from the Alexandria database"}, "values": {"band_gap_eV": 2.46, "gap_type": "direct", "valence_top_at": "Γ", "conduction_bottom_at": "Γ", "least_direct_gap_eV": 2.46, "band_gap_with_spin_orbit_eV": 2.29, "least_direct_gap_with_spin_orbit_eV": 2.29}, "ground_state": {"method": "r²SCAN+rVV10", "program": "dft", "energy_above_hull_meV_per_atom": 47, "band_gap_eV": 2.03, "band_gap_with_spin_orbit_eV": 1.88, "magnetic_order": "none"}, "notes_on_the_results": {"notes": ["The remaining notes are on the crystal's structure and ground state.", "The ground state's band edges weren't searched for again with spin–orbit coupling, so its gap with that may be too wide."]}, "run_times": {"this_property": ["HSE06 single point with band energies (24 atoms, 8 k-points, bands at 2 k-points): 28 s on 32 vCPUs (Intel Xeon).", "HSE06 single point (24 atoms, 6 k-points): 19 s on 32 vCPUs (Intel Xeon).", "HSE06+SOC single point (24 atoms, 6 k-points): 75 s on 32 vCPUs (Intel Xeon).", "Together these used 65 vCPU-minutes."]}}